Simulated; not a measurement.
{"formula": "Mo2C", "space_group": "Pbcn", "property": "relaxed structure and ground state", "method": {"name": "AM05", "program": "VASP 6.6.1", "in_general": "The crystal is relaxed with density functional theory in VASP, a plane-wave PAW code, using AM05, a GGA functional, with spin. DFT starts from a learned potential's guess (PET-MAD or PET-OMat) where that lies near the starting structure, and from the starting structure too where the guess goes far. A few collinear magnetic orders are tried wherever a moment survives, and the relaxation keeps the starting symmetry unless such an order lowers it. All this is at 0 K, for perfectly ordered crystals, without zero-point energy, spin–orbit coupling, a Hubbard U or long-range dispersion forces. VASP gives the energies, forces and stresses, and our own optimiser moves the atoms and the cell, with the stress corrected for the finite cutoff."}, "values": {"volume_Å3_per_atom": 12.14, "density_g_per_cm3": 9.3, "band_gap_eV": 0.0, "magnetic_order": "none"}, "structure": {"cell": {"a": 4.699, "b": 5.998, "c": 5.168}, "sites": [["Mo", "8d", 0.2458, 0.1225, 0.0798], ["C", "4c", 0, 0.3771, 0.25]], "relaxed_in": "AM05", "starting_structure": "a calculated one from the Materials Project", "before_relaxation": {"space_group": "Pbcn", "cell": {"a": 4.729, "b": 6.053, "c": 5.21}, "sites": [["Mo", "8d", 0.2455, 0.122, 0.0795], ["C", "4c", 0, 0.3775, 0.25]]}}, "notes_on_the_results": {"notes": ["Relaxed Mo₂C: space group Pbcn, 12 atoms in the primitive cell, 12.14 Å³ per atom, 9.30 g/cm³", "Neighbours: Mo has 3 C (1 at 2.08, 1 at 2.09 and 1 at 2.11 Å) and 12 Mo at 2.86 to 3.00 Å. C has 6 Mo (2 at 2.08, 2 at 2.09 and 2 at 2.11 Å) [CMo₆ octahedron].", "Elemental C couldn't be calculated in AM05, so there is no formation energy.", "Magnetism: no moments. No lower state came from starting with parallel spins.", "Band gap (AM05): none, so it is a metal. The density of states at the Fermi level, averaged over about 0.1 eV, is 0.54 per eV per atom."]}, "run_times": {"this_calculation": ["VASP, AM05 single point, 4 runs (12 atoms): from 46 s (160 k-points, light settings) to 2.2 min (160 k-points, spin-polarised, light settings) on 16 vCPUs, summing to 6.0 min.", "The learned potential PET-OMat, finite-difference Hessian to precondition DFT's relaxation, 2 runs (12 atoms): 9 to 11 s each on 4 vCPUs (Intel Xeon).", "VASP, AM05 relaxation, 2 runs (12 atoms): 4.0 min (150 k-points, 4 steps) and 4.2 min (336 k-points, 3 steps) on 16 vCPUs.", "VASP, AM05 single point with band energies (12 atoms, 300 k-points, bands at 170 k-points): 3.6 min on 16 vCPUs (AMD EPYC).", "Together these used 4.8 vCPU-hours."]}}